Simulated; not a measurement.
{"formula": "InP5", "space_group": "Pmc2_1", "property": "band gap under pressure", "method": {"name": "r²SCAN+rVV10, from cells of slightly less and more volume with the shape and atoms relaxed, at 0 K", "program": "dft", "known_error": "In our tests of r²SCAN on nine mostly stiff crystals without moments, the gap's dE/d ln V was on average 1.0 eV from the measured one and its dE/dP 7 meV per GPa, though a soft crystal's error per GPa can be many times that."}, "caution": "Some of these results are doubtful; see the notes after them.", "values": {"gap_slope_with_pressure_meV_per_GPa": -144, "gap_slope_with_log_volume_eV": 3.56, "least_direct_gap_slope_with_log_volume_eV": 4.65, "hydrostatic_bulk_modulus_GPa": 24.8}, "structure": {"cell": {"a": 6.447, "b": 6.603, "c": 11.988}, "sites": [["In", "2a", 0, 0.0239, 0], ["In", "2b", 0.5, 0.2455, 0.3318], ["P", "2a", 0, 0.3619, 0.2941], ["P", "2a", 0, 0.3121, 0.8195], ["P", "2a", 0, 0.3952, 0.1158], ["P", "2b", 0.5, 0.1421, 0.9793], ["P", "2b", 0.5, 0.3209, 0.8247], ["P", "2b", 0.5, 0.3847, 0.1066], ["P", "4c", 0.251, 0.394, 0.568], ["P", "4c", 0.2528, 0.1831, 0.7172]], "relaxed_in": "r²SCAN+rVV10", "starting_structure": "a guess, made by putting other elements into another crystal's structure, and relaxing or resizing it with learned potentials"}, "ground_state": {"method": "r²SCAN+rVV10", "program": "dft", "energy_above_hull_meV_per_atom": 103, "band_gap_eV": 0.65, "magnetic_order": "none"}, "notes_on_the_results": {"notes": ["With 2% less and more volume (steps of 0.02 in ln V), and the shape and atoms relaxed, the pressure changes by +0.54 and −0.45 GPa, which is a bulk modulus of 24.8 GPa. Each 1% of volume changes a by 0.14%, b by 0.61% and c by 0.25%.", "The r²SCAN+rVV10 gap changes by −71 meV when squeezed and by +71 meV when stretched, so dE/d ln V is 3.56 eV and dE/dP is −143.5 meV per GPa.", "The least direct gap changes by −91 meV when squeezed and by +95 meV when stretched, so its dE/d ln V is 4.65 eV and its dE/dP is −187.4 meV per GPa.", "Its elastic constants didn't settle whether the structure is mechanically stable, and these results are for it with its symmetry kept.", "The remaining notes are on the crystal's structure and ground state.", "The crystal's strongest bonds, judged by their lengths, formed layers before its relaxation, and now form a three-dimensional network.", "At its size, the gap in r²SCAN+rVV10 is typically 20 to 40% too narrow, by our tests, and can be under half the real one."]}, "run_times": {"this_property": ["r²SCAN+rVV10 relaxation in a fixed cell, 6 runs (24 atoms, 72 k-points): from 21 s (3 steps) to 38 s (6 steps) on 16 vCPUs (AMD EPYC), summing to 2.9 min.", "r²SCAN+rVV10 single point with band energies, 3 runs (24 atoms, 48 k-points, bands at 33 k-points): 13 to 20 s each on 16 vCPUs (AMD EPYC), summing to 49 s.", "Together these used 59 vCPU-minutes."]}}